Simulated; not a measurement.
{"material": "amorphous Ge₂₂In₁₃Se₆₅", "nominal_atomic_percent": {"Ge": 22.0, "In": 13.0, "Se": 65.0}, "how_its_cells_were_made": "A learned potential (a NEP) cooled 6 melts of about 100 atoms (starting temperature 1200 K) at 0.7 K/ps, under 0.3 GPa, and another, PET-MAD, annealed them. VASP, in r²SCAN+rVV10 without spin, then relaxed each glass's atoms and volume at 0 K. The melts were cooled under a load, which was chosen to bring six trial glasses near their measured densities. So fast a quench leaves more disorder than a real glass has, and the composition may really crystallise or unmix.", "cells": 6, "density": {"method": "The volume that VASP's r²SCAN+rVV10 gave after the learned potential's quench.", "known_error": "It was about 4% under the measured density in 32 chalcogenide glasses and films.", "g_per_cm3": 4.65}, "thermal_conductivity": {"method": "Calculated by the harmonic theory of Allen and Feldman, in r²SCAN+rVV10 without spin, by our plane-wave PAW DFT code. That relaxed each cell's atoms again at its volume, to 0.003 eV/Å, and found its force constants by perturbation theory, at 300 eV and Γ. They were interpolated to 4×4×4 wavevectors, with the long-ranged forces of the Born charges. A mode's diffusivity sums its couplings to the others by the heat flux, and we gave that sum's delta function a Gaussian's standard deviation of 0.4 to 0.43 meV, which is four spacings of the lower half of the modes. The modes have Bose–Einstein statistics, and the structure is frozen at every temperature. Anharmonicity, the long free paths of sound waves, any electrons' heat and a film's interfaces are left out.", "known_error": "It usually reads low, and it failed its check on changes. For about 35 chalcogenide glasses and films at room temperature, it gave a median of about 0.75 of the measured value, and 0.6 to 1.15 for eight in ten. Most bulk selenides read about 0.7, as did Ge₂Sb₂Te₅, the best-measured film, while one laboratory's films and two Te-rich glasses mostly read high. It followed the changes among bulk Ge–Ga–Se glasses, but among like tellurides it did worse than assuming none. Other temperatures are unchecked, and many such glasses soften or crystallise below 600 K.", "numerical_tests": "In tests on about ten chalcogenide cells, another k-point moved the value at 300 K by up to 4%, and the recommended 500 eV by about 1% at most. Leaving out the Born charges' forces lowered it by 2 to 6%. VASP's force constants, with our own sum, gave 7% more in one cell. Twice the atoms moved GeSe₂'s by −1 ± 3%.", "at_300_k_w_per_m_k": 0.163, "its_standard_error_over_the_cells": 0.005, "by_cell_at_300_k_w_per_m_k": {"1": 0.143, "2": 0.178, "3": 0.165, "4": 0.175, "5": 0.164, "6": 0.155}, "thermal_diffusivity_at_300_k_mm2_per_s": 0.122, "by_temperature_w_per_m_k": {"100 K": 0.145, "150 K": 0.155, "200 K": 0.16, "250 K": 0.162, "300 K": 0.163, "400 K": 0.165, "500 K": 0.165, "600 K": 0.166}}, "minimum_thermal_conductivity": {"method": "Cahill and Pohl's formula, for comparison, with the speeds of sound from Voigt's averages of VASP's r²SCAN+rVV10 elastic constants. For those a learned potential proposed how the ions follow a strain.", "known_error": "It reads high. For about 35 chalcogenides, the value at 300 K was a median 1.3 times the measured one, and 1.1 to 2.1 for eight in ten. Such cells' Young's moduli average about 14% under the measured ones, so the speeds are probably a little low.", "longitudinal_and_transverse_speeds_km_per_s": [2.44, 1.32], "at_300_k_w_per_m_k": 0.29, "at_high_temperature_w_per_m_k": 0.3}, "thermodynamics": {"method": "Our harmonic sums over the same r²SCAN+rVV10 modes of our DFT code, at constant volume.", "known_error": "They weren't checked against measurements. They leave out anharmonicity, expansion, the glass transition and the configurational entropy.", "heat_capacity_j_per_g_k": {"100 K": 0.21, "150 K": 0.251, "200 K": 0.271, "250 K": 0.281, "300 K": 0.288, "400 K": 0.294, "500 K": 0.298, "600 K": 0.299}, "vibrational_entropy_at_300_k_j_per_k_and_mole_of_atoms": 40.5, "zero_point_energy_mev_per_atom": 27.0}, "vibrations": {"method": "Our sums over the same harmonic r²SCAN+rVV10 modes and Allen–Feldman diffusivities of our DFT code, with the cells pooled. A participation ratio is 1 where all atoms share a mode's energy equally.", "known_error": "They weren't checked against measurements. In four cells of various glasses, VASP's wavenumbers agreed within about 5 cm⁻¹ (root mean square). So small a cell describes the lowest band poorly, and overstates a localised mode's participation ratio.", "columns": ["per cent of the modes", "their mean diffusivity in mm²/s", "per cent of the conductivity at 300 K", "their mean participation ratio at Γ", "per cent of the infrared intensity at Γ, by the Born charges of every cell"], "by_wavenumber_per_cm": {"0 to 20": [1.9, 0.552, 9.0, 0.38, 0.2], "20 to 40": [7.7, 0.307, 20.5, 0.44, 0.9], "40 to 60": [10.6, 0.222, 20.4, 0.44, 2.0], "60 to 80": [11.0, 0.176, 16.5, 0.44, 2.7], "80 to 100": [9.8, 0.137, 11.5, 0.45, 3.1], "100 to 120": [7.6, 0.105, 6.8, 0.39, 3.0], "120 to 140": [5.4, 0.068, 3.1, 0.28, 3.7], "140 to 160": [4.1, 0.042, 1.4, 0.15, 5.0], "160 to 180": [4.8, 0.033, 1.3, 0.14, 7.2], "180 to 200": [7.1, 0.037, 2.1, 0.18, 9.5], "200 to 220": [5.9, 0.034, 1.6, 0.18, 10.8], "220 to 240": [4.4, 0.027, 0.9, 0.11, 11.7], "240 to 260": [4.7, 0.036, 1.3, 0.14, 11.8], "260 to 280": [5.5, 0.041, 1.7, 0.13, 12.7], "280 to 300": [4.8, 0.029, 1.0, 0.11, 7.9], "300 to 320": [4.2, 0.025, 0.7, 0.1, 6.8], "320 to 340": [0.5, 0.014, 0.1, 0.06, 1.3]}}, "dielectric_response": {"method": "Perturbation theory in r²SCAN+rVV10 by our DFT code, on one shifted k-point, with the ions' part from the harmonic modes at Γ. One soft mode can dominate that part in a cell, so these are medians over every cell.", "known_error": "These weren't checked against measurements, and defect levels in a quenched cell's gap can inflate them. In 99 chalcogenide cells the electronic constant was a median 6% above that of a method in VASP, and the static one 9%. In cells 4, 5 and 6, the program warned that the k-points may be too few for this response.", "electronic_dielectric_constant": 7.3, "static_dielectric_constant": 12.3, "mean_born_charges_e": {"Ge": 2.49, "In": 2.89, "Se": -1.42}}, "run_times": ["r²SCAN+rVV10 relaxation, perturbation theory with a field and Allen–Feldman sums in our DFT code, 6 runs (98 to 105 atoms): 929 to 3,201 s each on 16 vCPUs (AMD EPYC)."]}